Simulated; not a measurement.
{"formula": "FeCo3", "space_group": "Imma", "property": "Bader charges", "method": {"name": "r²SCAN, with Bader's analysis of the density", "program": "our DFT code", "known_error": "In our tests on over 100 crystals, our DFT code's and VASP's mean charges of an element differed by 0.01 e in the median, and by about 0.3 e at most, in perchlorates, where our DFT code's match a calculation with all the electrons."}, "notes": ["Sites are numbered by element in the order of the structure's list, and are given only where an element's atoms differ by 0.05 e or more.", "A Bader charge is not an oxidation state: in a salt it's usually smaller, and in an alloy it also counts how the atoms share the space.", "Our own script averages the atoms' charges, and gives any maximum of the density on a bond between two like atoms of a non-metal or metalloid to those atoms.", "Electrons between the atoms, as in an electride, count as an atom's unless the density has a maximum there.", "The remaining notes are on the crystal's structure and ground state.", "r²SCAN puts the magnetic metals Cr, Fe and Co too low in energy beside many of their compounds, so one that has been made can seem unstable, most of all where that element is among its competing phases.", "r²SCAN can give a metal moments that are too large, or that the real one lacks, and can choose the wrong order."], "structure": {"cell": {"a": 2.815, "b": 3.988, "c": 15.935}, "sites": [["Fe", "4e", 0, 0.25, 0.0629], ["Co", "4e", 0, 0.25, 0.3138], ["Co", "4e", 0, 0.25, 0.5628], ["Co", "4e", 0, 0.25, 0.8106]], "relaxed_in": "r²SCAN", "starting_structure": "a calculated one from the Alexandria database"}, "values": {"mean_charges_e": {"Fe": 0.27, "Co": -0.09}, "charges_of_unlike_sites_e": {"Co1": -0.07, "Co2": -0.19, "Co3": -0.01}, "mean_basin_volumes_Å3": {"Fe": 10.7, "Co": 11.3}}, "ground_state": {"method": "r²SCAN", "program": "our DFT code", "energy_above_hull_meV_per_atom": 3, "magnetic_order": "ferromagnetic"}, "run_times": {"this_property": ["Our DFT code, r²SCAN single point with Bader charges (8 atoms, 1,200 k-points, spin-polarised): 38 s on 16 vCPUs (AMD EPYC)."]}}